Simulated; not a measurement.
{"formula": "PuIr3B2", "space_group": "P6/mmm", "property": "Raman spectrum", "method": {"name": "harmonic modes at Γ, from force constants by displacements in r²SCAN", "program": "The DFT code, with our own scripts for the modes and their symmetries", "known_error": "In our tests on 8 metals, half of 23 measured Raman lines were met within 2.1%, but three were 13 to 15% off."}, "notes": ["Only a few kinds of bond are examined in naming a mode's motion, so it may also stretch others.", "The lines' areas aren't calculated.", "The magnetic order has less symmetry than the atoms, and the modes are averaged over its domains, so any splitting that it causes is left out.", "Scattering by magnons is left out.", "The k-points can move a metal's low modes far: in our tests a denser mesh raised one by half in one metal, and made a large imaginary one real in another.", "The vibrations are calculated without spin–orbit coupling, which can shift them with such heavy atoms.", "We haven't tested the vibrations of any compound of Np, Pu, Am or Cm against measurement.", "The remaining notes are on the crystal's structure and ground state.", "A partly filled 5f shell has several states in r²SCAN, and a calculation can end in one that is up to 0.1 eV per atom above the lowest, with another gap and another ranking of the magnetic orders. In our tests, r²SCAN's volumes for metals with moments on plutonium ran from 6% too small to 10% too large.", "The ground state's moments on plutonium are the spins alone, without the orbital moments that spin–orbit coupling brings. The real moments on plutonium, and their order, may be quite different, and in many such metals they vanish.", "DFT can miss strong correlation in the 5f bands of plutonium, so the real states at the Fermi level may be quite different.", "r²SCAN can give a metal moments that are too large, or that the real one lacks, and can choose the wrong order."], "caution": "Some of these results are doubtful; see the notes after them.", "structure": {"cell": {"a": 5.68, "c": 2.893}, "sites": [["Pu", "1a", 0, 0, 0], ["Ir", "3g", 0.5, 0, 0.5], ["B", "2c", "1/3", "2/3", 0]], "relaxed_in": "r²SCAN", "starting_structure": "a calculated one from the Materials Project"}, "values": {"lines_allowed_by_symmetry": 1, "strongest_line_cm-1": 656, "strongest_line_percent_of_area": null, "strongest_line_efficiency_1e-9_per_cm_per_sr": null, "total_efficiency_1e-9_per_cm_per_sr": null, "lines": [{"frequency_cm-1": 656, "symmetry": "E2g", "kinetic_energy_and_motion": "B 100%; stretches Ir–B"}], "optical_modes_by_where_symmetry_allows_them": {"Raman": "E2g", "infrared": "2A2u + 3E1u", "neither Raman nor infrared": "B1g + B1u + B2u + E2u"}}, "ground_state": {"method": "r²SCAN", "program": "dft", "energy_above_hull_meV_per_atom": 0, "magnetic_order": "antiferromagnetic"}, "notes_on_the_results": {"notes": ["In r²SCAN the crystal has no gap, so any laser would be in resonance.", "A separate calculation of its harmonic spectrum, by frozen waves, found no imaginary mode at its own wavevectors.", "The remaining notes are on the crystal's structure and ground state.", "Spin–orbit coupling takes the ground state's density of states at the Fermi level from 0.32 to 0.66 per eV per atom. So large a change may come from a sharp peak, and is then unreliable."]}, "run_times": {"this_property": ["r²SCAN finite-difference Γ-point phonons with their ground state (12 atoms, 560 k-points, spin-polarised): 22 min on 16 vCPUs (Intel Xeon)."]}}